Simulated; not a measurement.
{"formula": "Ca2Ge", "space_group": "Pnma", "property": "relaxed structure and ground state", "method": {"name": "revPBE+D3", "program": "dft", "in_general": "The crystal is relaxed with density functional theory in a plane-wave PAW code, using revPBE+D3, with spin. That is revPBE, a GGA functional, with the D3(BJ) correction for dispersion forces. DFT starts from a learned potential's guess (PET-MAD or PET-OMat) where that lies near the starting structure, and from the starting structure too where the guess goes far. A few collinear magnetic orders are tried wherever a moment survives, and the relaxation keeps the starting symmetry unless such an order lowers it. All this is at 0 K, for perfectly ordered crystals, without zero-point energy, spin–orbit coupling or a Hubbard U.", "caveats": ["This is the usual orthorhombic Ca₂Ge. A hexagonal structure has also been reported, whose bonds are implausible."]}, "structure": {"cell": {"a": 7.369, "b": 4.808, "c": 8.942}, "sites": [["Ca", "4c", 0.0187, 0.25, 0.1851], ["Ca", "4c", 0.1617, 0.25, 0.575], ["Ge", "4c", 0.2496, 0.25, 0.8967]], "relaxed_in": "revPBE+D3", "starting_structure": "a calculated one from the Materials Project", "before_relaxation": {"space_group": "Pnma", "cell": {"a": 7.649, "b": 4.851, "c": 9.014}, "sites": [["Ca", "4c", 0.0182, 0.25, 0.1783], ["Ca", "4c", 0.1544, 0.25, 0.5762], ["Ge", "4c", 0.2535, 0.25, 0.8978]]}}, "values": {"volume_Å3_per_atom": 26.4, "density_g_per_cm3": 3.2, "formation_energy_eV_per_atom": -0.697, "band_gap_eV": 0.14, "least_direct_gap_eV": 0.14, "magnetic_order": "none"}, "notes_on_the_results": {"notes": ["Relaxed Ca₂Ge: space group Pnma, 12 atoms in the primitive cell, 26.40 Å³ per atom, 3.20 g/cm³", "Neighbours: Ca1 has 5 Ge (1 at 3.09, 2 at 3.20 and 2 at 3.50 Å) and 8 Ca at 3.49 to 3.86 Å. Ca2 has 4 Ge (1 at 2.95, 2 at 2.96 and 1 at 3.05 Å) and 8 Ca (2 at 3.49, 3 at 3.51 and 3 at 3.64 Å). Ge has 9 Ca at 2.95 to 3.50 Å.", "Formation energy: −0.697 eV per atom, from fcc Ca (space group Fm-3m) and Ge (space group Fd-3m).", "Magnetism: no moments survive from a start with parallel spins.", "Band gap (revPBE+D3): 0.14 eV, direct, at Γ."]}, "run_times": {"this_calculation": ["revPBE+D3 single point, 4 runs (12 atoms): from 9 s (54 k-points, light settings) to 15 s (45 k-points, spin-polarised) on 4 vCPUs (Intel Xeon), summing to 51 s.", "revPBE+D3 relaxation (12 atoms, 60 k-points, 5 steps): 15 s on 4 vCPUs (Intel Xeon).", "revPBE+D3 single point with band energies (12 atoms, 90 k-points, bands at 105 k-points): 8 s on 16 vCPUs (AMD EPYC).", "revPBE+D3 single point with band energies (12 atoms, 90 k-points, bands at 4 k-points): 12 s on 4 vCPUs (Intel Xeon).", "s-dftd3, D3 dispersion energies at several volumes (12 atoms): 1 s on 4 vCPUs (Intel Xeon).", "Together these used 7.4 vCPU-minutes."]}}